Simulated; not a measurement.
{"formula": "Bi2Sn3Te6", "space_group": "R-3m", "property": "band gap", "method": {"name": "HSE06, without phonons or spin–orbit coupling, but for the values that name the coupling", "program": "dft", "known_error": "In our tests on 56 compounds of Tl, Pb or Bi, HSE06 without spin–orbit coupling missed the measured gap by 0.5 eV on average, and was usually too wide."}, "notes": ["The change that spin–orbit coupling makes to the gap is from HSE06 made self-consistent with it.", "In our tests on 16 gaps under 4 eV, HSE06 with the coupling was 0.2 eV narrower than measured on average, and it can be 1 eV narrower in an ionic crystal.", "Coordinates of k are in the reciprocal axes of the conventional cell."], "caution": "Some of these results are doubtful; see the notes after them.", "structure": {"cell": {"a": 4.439, "c": 64.201}, "sites": [["Bi", "6c", 0, 0, 0.4512], ["Sn", "3a", 0, 0, 0], ["Sn", "6c", 0, 0, 0.2756], ["Te", "6c", 0, 0, 0.0861], ["Te", "6c", 0, 0, 0.1893], ["Te", "6c", 0, 0, 0.3621]], "relaxed_in": "r²SCAN+rVV10", "starting_structure": "a calculated one, made by putting other elements into a structure from the Materials Project or the Crystallography Open Database and relaxing it with the learned potential PET-OMat"}, "values": {"band_gap_eV": 0.56, "gap_type": "direct", "valence_top_at": "zone-boundary point k = (0, 0, 1.5)", "conduction_bottom_at": "zone-boundary point k = (0, 0, 1.5)", "least_direct_gap_eV": 0.56, "band_gap_with_spin_orbit_eV": 0.0}, "ground_state": {"method": "r²SCAN+rVV10", "program": "dft", "energy_above_hull_meV_per_atom": 3, "band_gap_eV": 0.46, "band_gap_with_spin_orbit_eV": 0.0, "magnetic_order": "none"}, "notes_on_the_results": {"notes": ["With the coupling, any gap is under 0.05 eV."]}, "run_times": {"this_property": ["HSE06 single point with band energies, 2 runs (11 atoms, bands at 6 k-points): 30 s (25 k-points) and 50 s (49 k-points) on 16 vCPUs (AMD EPYC).", "HSE06+SOC single point with band energies (11 atoms, 25 k-points, bands at 2 k-points): 2.9 min on 32 vCPUs (AMD EPYC).", "Together these used 1.9 vCPU-hours."]}}